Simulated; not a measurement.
{"material": "amorphous TiO₂ on monolayer MoSe₂", "family": "amorphous insulators on monolayer channels", "design": {"channel": "MoSe2", "host": "Ti", "guest": null, "share": 0.5, "nitrogen": 0}, "what": "one periodic stack of amorphous TiO₂ and monolayer MoSe₂, with two interfaces", "formula": "Mo12Ti41H8O86Se24", "method": "A stack is periodic, with one perfect trigonal prismatic sheet of 12 formula units between the two faces of a film of the insulator. The film was melted and quenched alone by the learned potential PET-MAD, with every mass set to 25 u, and four hydrogens on each face, which extra anions balance (two H₂O in an oxide). Restraints kept it within 21 Å, the anions apart, and each hydrogen on an anion near its face. That potential, with D3's dispersion, laid the sheet on the film and set the stack's height. Then r²SCAN+rVV10 relaxed its atoms for up to about eight steps at Γ, and r²SCAN at one other k-point lined up the sheet and the film's middle by the potentials at their atoms. The insulator's edges are medians over 6 cells of the glass alone, which PET-MAD quenched and r²SCAN relaxed. They are from PBE0 with 1/ε∞ of exact exchange, in one snapshot of PET-MAD's zero-point and 300 K vibrations. The sheet is cut from the 2H crystal, as r²SCAN+rVV10 relaxes that. Its edges are the free sheet's in HSE06, each moved as spin–orbit coupling moves r²SCAN's. The code is our DFT code, but for the crystal, the spin–orbit shifts and the glass's ε∞, which are VASP's.", "check_against_measurements": {"summary": "This method failed its check, against 20 barriers for holes by photoemission on MoS₂ and WS₂ of one or more layers. A change of insulator was 1.31 eV off (root mean square), where 0.5 was allowed and predicting no change gives 1.28. The values were 1.0 eV off, and the worst, one each of TiO₂ and ZnO, 2.5 eV. Three changes of channel on silica were 0.95 eV off, against 0.57. Six conduction edges by internal photoemission were from 0.4 eV too low to 1.4 eV too high. These figures are from before hydrogen was tethered to the anions in the melt. The channel's gap, which the barrier for electrons subtracts, is unchecked, as are the density, the permittivity and the bonds.", "properties": {}}, "caveats": ["The barriers rest on the dipoles of the film's faces, which the potential and the assumed amount of hydrogen set, and the standard errors leave that out. The potential feels no long-range field, and nothing keeps a film unpolarised. So a stack's barriers are for the film's middle, between faces whose own can differ by 2 eV. An insulator that is grown on a sheet may meet it quite differently, and its screening of the sheet's gap isn't included.", "A stack has a gap if r²SCAN gives it over 0.3 eV at its one k-point. The others are averaged in, and the mean is unsound if they are the majority.", "By our own rule, a cell is partly crystallised if its cations' strongest Bragg peak is over half a perfect crystal's. Glassy ones have 0.15 to 0.4 of it, and some lie between.", "The hybrid's gaps of these glasses can miss those of real films by about 2 eV either way. Silica's is 9.9 eV against a measured 8.9 (Afanas'ev and Stesmans, 2000).", "The quick quench leaves defects in some films, such as molecules of water, or silicon with under four anions."], "this_stack": {"electron_barrier_ev": -0.341, "hole_barrier_ev": 3.202, "r2scan_gap_at_one_k_point_ev": 0.836}, "mean_of_all_stacks": {"electron_barrier_ev": -0.024, "hole_barrier_ev": 2.886, "percent_with_a_gap": 100.0}, "partly_crystallised": false, "strongest_bragg_peak_of_the_cations": 0.326, "closest_pair_across_without_hydrogen": {"atoms": "Se–O", "angstrom": 2.92}, "hydrogens_on_no_anion": 0, "quench_ps": 14.4, "structure_from_learned_potential": {"lattice_angstrom": [[11.46, 0.0, 0.0], [-5.73, 9.924, 0.0], [0.0, 0.0, 22.078]], "sites_fractional": [["Mo", 0.1611, 0.6735, 0.0774], ["Se", 0.8234, 0.3387, 0.0048], ["Se", 0.8274, 0.34, 0.1542], ["Mo", 0.3277, 0.0061, 0.077], ["Se", 0.9931, 0.6715, 0.0027], ["Se", 0.9959, 0.6753, 0.1524], ["Mo", 0.1605, 0.1734, 0.0772], ["Se", 0.8264, 0.8392, 0.0024], ["Se", 0.829, 0.8416, 0.1527], ["Mo", 0.326, 0.5063, 0.0785], ["Se", 0.9932, 0.1741, 0.0022], ["Se", 0.9926, 0.1746, 0.1506], ["Mo", 0.4937, 0.8406, 0.0776], ["Se", 0.1606, 0.5064, 0.0028], ["Se", 0.1592, 0.5071, 0.1531], ["Mo", 0.4929, 0.3395, 0.0789], ["Se", 0.1612, 0.0073, 0.0017], ["Se", 0.1613, 0.0061, 0.1509], ["Mo", 0.6616, 0.6736, 0.0786], ["Se", 0.3277, 0.3415, 0.0036], ["Se", 0.3247, 0.3388, 0.1535], ["Mo", 0.8264, 0.0065, 0.0772], ["Se", 0.4943, 0.6723, 0.0039], ["Se", 0.4939, 0.6741, 0.1526], ["Mo", 0.6591, 0.1728, 0.0795], ["Se", 0.3278, 0.8397, 0.0019], ["Se", 0.3271, 0.8396, 0.1523], ["Mo", 0.8273, 0.5065, 0.0793], ["Se", 0.495, 0.1747, 0.0034], ["Se", 0.4914, 0.172, 0.1536], ["Mo", 0.9946, 0.8401, 0.0769], ["Se", 0.661, 0.5057, 0.0046], ["Se", 0.6601, 0.5069, 0.1541], ["Mo", 0.9929, 0.3412, 0.0775], ["Se", 0.6597, 0.0081, 0.0029], ["Se", 0.6606, 0.0054, 0.1531], ["O", 0.7946, 0.4044, 0.378], ["Ti", 0.5581, 0.259, 0.7052], ["O", 0.3629, 0.1208, 0.5842], ["O", 0.9101, 0.6353, 0.2929], ["O", 0.6585, 0.9322, 0.7338], ["O", 0.862, 0.7436, 0.5542], ["Ti", 0.4918, 0.5048, 0.7241], ["O", 0.4551, 0.3287, 0.4905], ["Ti", 0.1894, 0.4038, 0.3846], ["Ti", 0.8134, 0.5949, 0.3621], ["O", 0.2047, 0.6735, 0.4875], ["O", 0.6264, 0.0946, 0.5285], ["Ti", 0.8138, 0.3229, 0.8292], ["O", 0.0928, 0.3388, 0.5617], ["Ti", 0.1195, 0.2039, 0.5261], ["O", 0.8332, 0.1128, 0.2917], ["Ti", 0.8045, 0.5863, 0.7272], ["Ti", 0.5078, 0.6446, 0.8536], ["O", 0.7097, 0.3656, 0.5009], ["Ti", 0.0041, 0.153, 0.3142], ["O", 0.5937, 0.7033, 0.5755], ["O", 0.6292, 0.4454, 0.7586], ["O", 0.5683, 0.5855, 0.4532], ["Ti", 0.0535, 0.94, 0.7381], ["Ti", 0.3359, 0.2751, 0.4221], ["O", 0.3365, 0.9781, 0.2942], ["Ti", 0.3296, 0.8551, 0.5003], ["O", 0.8649, 0.3419, 0.611], ["O", 0.877, 0.5141, 0.7889], ["O", 0.5764, 0.1252, 0.3876], ["O", 0.0418, 0.5232, 0.6949], ["O", 0.2986, 0.5915, 0.3914], ["O", 0.7487, 0.1372, 0.8405], ["O", 0.7317, 0.2942, 0.7278], ["O", 0.8189, 0.5439, 0.6493], ["Ti", 0.2331, 0.4168, 0.6289], ["O", 0.1555, 0.1985, 0.3749], ["O", 0.4738, 0.8318, 0.5042], ["Ti", 0.0272, 0.2119, 0.7529], ["Ti", 0.785, 0.4251, 0.5818], ["O", 0.1424, 0.3186, 0.6932], ["O", 0.9609, 0.0945, 0.4844], ["O", 0.0685, 0.4685, 0.4297], ["Ti", 0.7182, 0.6824, 0.613], ["O", 0.8786, 0.1687, 0.6833], ["O", 0.6734, 0.3351, 0.8632], ["Ti", 0.899, 0.3463, 0.6939], ["O", 0.0881, 0.1069, 0.2575], ["O", 0.4223, 0.2141, 0.3724], ["O", 0.629, 0.4929, 0.5721], ["O", 0.1331, 0.2343, 0.8186], ["Ti", 0.7666, 0.873, 0.4069], ["O", 0.607, 0.2668, 0.6129], ["O", 0.1074, 0.7683, 0.6277], ["O", 0.4535, 0.1919, 0.7802], ["O", 0.4847, 0.9599, 0.7927], ["O", 0.8173, 0.0504, 0.5713], ["Ti", 0.1735, 0.6633, 0.3966], ["Ti", 0.484, 0.9223, 0.71], ["Ti", 0.1877, 0.9432, 0.5972], ["O", 0.3282, 0.7698, 0.6995], ["O", 0.9285, 0.9909, 0.3637], ["O", 0.734, 0.0252, 0.4051], ["Ti", 0.5488, 0.5916, 0.3639], ["Ti", 0.4189, 0.7438, 0.3358], ["Ti", 0.7663, 0.0017, 0.6544], ["O", 0.5012, 0.6387, 0.7736], ["O", 0.3899, 0.373, 0.7829], ["O", 0.2105, 0.1361, 0.4745], ["O", 0.2091, 0.5676, 0.5991], ["Ti", 0.8908, 0.9329, 0.5452], ["Ti", 0.546, 0.3774, 0.8407], ["O", 0.384, 0.2519, 0.8816], ["O", 0.3951, 0.5229, 0.6634], ["O", 0.5401, 0.9151, 0.3036], ["O", 0.5848, 0.5403, 0.872], ["O", 0.0096, 0.6615, 0.4087], ["O", 0.3817, 0.0325, 0.4735], ["O", 0.2382, 0.7062, 0.3157], ["O", 0.7929, 0.5863, 0.449], ["O", 0.1354, 0.8517, 0.5156], ["O", 0.466, 0.3387, 0.6703], ["O", 0.3472, 0.9072, 0.5833], ["O", 0.1839, 0.9678, 0.3842], ["Ti", 0.6155, 0.2863, 0.3484], ["O", 0.5941, 0.9758, 0.634], ["Ti", 0.1731, 0.6653, 0.6546], ["O", 0.374, 0.4244, 0.3751], ["O", 0.078, 0.3408, 0.321], ["O", 0.331, 0.5554, 0.8774], ["O", 0.6265, 0.4709, 0.3444], ["Ti", 0.6278, 0.4785, 0.4904], ["Ti", 0.6751, 0.0737, 0.3293], ["O", 0.9541, 0.3179, 0.7744], ["Ti", 0.6396, 0.9673, 0.8155], ["Ti", 0.1867, 0.5021, 0.5107], ["O", 0.3391, 0.8416, 0.4058], ["O", 0.9473, 0.4051, 0.8848], ["Ti", 0.9692, 0.7208, 0.4922], ["Ti", 0.3713, 0.0218, 0.3949], ["O", 0.7272, 0.8704, 0.4887], ["Ti", 0.519, 0.074, 0.5923], ["O", 0.9344, 0.8634, 0.4557], ["O", 0.9585, 0.0277, 0.7432], ["O", 0.6047, 0.8289, 0.8677], ["O", 0.8211, 0.8751, 0.632], ["Ti", 0.2758, 0.202, 0.817], ["Ti", 0.5285, 0.7104, 0.4994], ["Ti", 0.4413, 0.2992, 0.5864], ["O", 0.9396, 0.5486, 0.5267], ["O", 0.1602, 0.995, 0.6716], ["O", 0.1975, 0.3497, 0.4651], ["Ti", 0.8787, 0.43, 0.4538], ["O", 0.2831, 0.3033, 0.585], ["O", 0.4719, 0.6352, 0.3003], ["O", 0.1759, 0.0187, 0.7982], ["O", 0.5617, 0.7623, 0.3973], ["O", 0.0683, 0.0283, 0.5693], ["O", 0.3611, 0.5637, 0.5175], ["O", 0.8579, 0.2653, 0.4715], ["O", 0.6529, 0.2163, 0.2862], ["Ti", 0.7671, 0.0903, 0.4911], ["O", 0.9337, 0.7559, 0.7441], ["Ti", 0.0768, 0.0196, 0.4168], ["O", 0.4723, 0.0736, 0.6852], ["O", 0.6735, 0.6365, 0.6932], ["O", 0.7466, 0.72, 0.3591], ["H", 0.4152, 0.9991, 0.2702], ["H", 0.1615, 0.0969, 0.2729], ["H", 0.0028, 0.6577, 0.2886], ["H", 0.2848, 0.8786, 0.2948], ["H", 0.9661, 0.5801, 0.8021], ["H", 0.4471, 0.1069, 0.7926], ["H", 0.0291, 0.4045, 0.875], ["H", 0.2749, 0.4691, 0.8581]]}, "structure_after_r2scan": {"lattice_angstrom": [[11.46, 0.0, 0.0], [-5.73, 9.924, 0.0], [0.0, 0.0, 22.078]], "sites_fractional": [["Mo", 0.1491, 0.66, 0.0768], ["Se", 0.811, 0.325, 0.0042], ["Se", 0.8154, 0.3263, 0.1545], ["Mo", 0.315, 0.9928, 0.0766], ["Se", 0.98, 0.6578, 0.0023], ["Se", 0.9843, 0.6616, 0.1521], ["Mo", 0.1479, 0.1601, 0.0774], ["Se", 0.8142, 0.8259, 0.0018], ["Se", 0.8161, 0.8276, 0.153], ["Mo", 0.3144, 0.4932, 0.0781], ["Se", 0.9808, 0.1606, 0.0017], ["Se", 0.9799, 0.1608, 0.1512], ["Mo", 0.4821, 0.827, 0.0768], ["Se", 0.1481, 0.4924, 0.0023], ["Se", 0.1478, 0.494, 0.1531], ["Mo", 0.4808, 0.3268, 0.0788], ["Se", 0.1482, 0.9938, 0.0014], ["Se", 0.1488, 0.9922, 0.1513], ["Mo", 0.6493, 0.6599, 0.0781], ["Se", 0.3151, 0.3279, 0.0032], ["Se", 0.313, 0.3261, 0.1537], ["Mo", 0.8139, 0.9928, 0.077], ["Se", 0.4826, 0.6587, 0.0026], ["Se", 0.482, 0.6609, 0.1526], ["Mo", 0.6474, 0.1595, 0.0793], ["Se", 0.3154, 0.8265, 0.0011], ["Se", 0.3157, 0.8266, 0.1519], ["Mo", 0.8146, 0.4923, 0.0792], ["Se", 0.4829, 0.1615, 0.0029], ["Se", 0.4791, 0.1584, 0.1535], ["Mo", 0.9815, 0.8267, 0.0769], ["Se", 0.6492, 0.492, 0.0042], ["Se", 0.648, 0.4936, 0.1544], ["Mo", 0.9804, 0.3274, 0.0775], ["Se", 0.6482, 0.9953, 0.0022], ["Se", 0.6478, 0.9917, 0.1532], ["O", 0.8041, 0.4085, 0.378], ["Ti", 0.5563, 0.2554, 0.7076], ["O", 0.3655, 0.1244, 0.5852], ["O", 0.9126, 0.6353, 0.2928], ["O", 0.6672, 0.9372, 0.7368], ["O", 0.8616, 0.7444, 0.5537], ["Ti", 0.4907, 0.5047, 0.7255], ["O", 0.4618, 0.3357, 0.4917], ["Ti", 0.1941, 0.4072, 0.3854], ["Ti", 0.8234, 0.6009, 0.3623], ["O", 0.208, 0.6816, 0.4859], ["O", 0.6318, 0.0956, 0.5303], ["Ti", 0.81, 0.3177, 0.8303], ["O", 0.096, 0.3444, 0.5633], ["Ti", 0.1217, 0.2101, 0.5276], ["O", 0.8388, 0.1135, 0.2937], ["Ti", 0.7968, 0.5852, 0.7299], ["Ti", 0.5073, 0.645, 0.8563], ["O", 0.7129, 0.3645, 0.5021], ["Ti", 0.0121, 0.1571, 0.314], ["O", 0.5837, 0.704, 0.5735], ["O", 0.6259, 0.4497, 0.7627], ["O", 0.5821, 0.5925, 0.4547], ["Ti", 0.0415, 0.9419, 0.7333], ["Ti", 0.3427, 0.2775, 0.4219], ["O", 0.3436, 0.9873, 0.294], ["Ti", 0.3361, 0.8621, 0.4984], ["O", 0.877, 0.347, 0.6118], ["O", 0.8813, 0.5056, 0.781], ["O", 0.586, 0.133, 0.389], ["O", 0.0671, 0.5331, 0.6953], ["O", 0.299, 0.5957, 0.3902], ["O", 0.7628, 0.1385, 0.8415], ["O", 0.7178, 0.2809, 0.7344], ["O", 0.8234, 0.5078, 0.6624], ["Ti", 0.2338, 0.4195, 0.63], ["O", 0.1643, 0.2058, 0.3763], ["O", 0.4812, 0.8415, 0.5008], ["Ti", 0.0198, 0.2189, 0.7496], ["Ti", 0.7909, 0.4224, 0.5828], ["O", 0.1469, 0.3121, 0.6929], ["O", 0.9656, 0.0962, 0.485], ["O", 0.0706, 0.4769, 0.4295], ["Ti", 0.7122, 0.6904, 0.609], ["O", 0.874, 0.1873, 0.6851], ["O", 0.6674, 0.3309, 0.8612], ["Ti", 0.8975, 0.379, 0.6976], ["O", 0.1005, 0.1155, 0.2588], ["O", 0.431, 0.2207, 0.3721], ["O", 0.6428, 0.4982, 0.574], ["O", 0.1186, 0.2298, 0.8169], ["Ti", 0.7764, 0.8787, 0.408], ["O", 0.6106, 0.2662, 0.614], ["O", 0.117, 0.7712, 0.6283], ["O", 0.4465, 0.1901, 0.781], ["O", 0.4933, 0.9667, 0.795], ["O", 0.8284, 0.0584, 0.5738], ["Ti", 0.1767, 0.6692, 0.3939], ["Ti", 0.4959, 0.931, 0.7125], ["Ti", 0.1945, 0.9477, 0.5968], ["O", 0.346, 0.7751, 0.6989], ["O", 0.9372, 0.998, 0.3655], ["O", 0.7385, 0.027, 0.4064], ["Ti", 0.5578, 0.5959, 0.3645], ["Ti", 0.4234, 0.7467, 0.3352], ["Ti", 0.7825, 0.0168, 0.6605], ["O", 0.517, 0.6425, 0.7751], ["O", 0.3799, 0.3687, 0.7804], ["O", 0.2162, 0.1453, 0.4766], ["O", 0.2205, 0.5761, 0.5962], ["Ti", 0.896, 0.937, 0.5465], ["Ti", 0.5366, 0.3709, 0.843], ["O", 0.3708, 0.2478, 0.8803], ["O", 0.3942, 0.5269, 0.6653], ["O", 0.5465, 0.9174, 0.3059], ["O", 0.5742, 0.5327, 0.8745], ["O", 0.0178, 0.6785, 0.4085], ["O", 0.3876, 0.0396, 0.4727], ["O", 0.2447, 0.7134, 0.3144], ["O", 0.8001, 0.5862, 0.4493], ["O", 0.1383, 0.8581, 0.517], ["O", 0.4712, 0.3427, 0.6702], ["O", 0.3542, 0.9113, 0.5822], ["O", 0.1942, 0.9797, 0.3864], ["Ti", 0.6246, 0.2916, 0.3482], ["O", 0.6085, 0.9896, 0.6379], ["Ti", 0.1919, 0.6761, 0.6535], ["O", 0.3823, 0.4327, 0.3805], ["O", 0.0798, 0.3429, 0.3233], ["O", 0.3273, 0.5645, 0.8709], ["O", 0.6338, 0.4759, 0.3469], ["Ti", 0.6362, 0.4819, 0.4917], ["Ti", 0.6815, 0.0778, 0.3295], ["O", 0.9563, 0.3324, 0.7726], ["Ti", 0.6454, 0.9687, 0.8184], ["Ti", 0.1885, 0.5098, 0.51], ["O", 0.3425, 0.8471, 0.4048], ["O", 0.9404, 0.4124, 0.8851], ["Ti", 0.974, 0.7227, 0.492], ["Ti", 0.3805, 0.0284, 0.3936], ["O", 0.7332, 0.8773, 0.4901], ["Ti", 0.5256, 0.0757, 0.5946], ["O", 0.9388, 0.8674, 0.4563], ["O", 0.9454, 0.0319, 0.73], ["O", 0.6091, 0.829, 0.8686], ["O", 0.8202, 0.875, 0.6306], ["Ti", 0.2633, 0.2014, 0.8153], ["Ti", 0.5308, 0.7158, 0.4948], ["Ti", 0.4465, 0.303, 0.5874], ["O", 0.9445, 0.5514, 0.5274], ["O", 0.1564, 0.9945, 0.6701], ["O", 0.1898, 0.3519, 0.4658], ["Ti", 0.8807, 0.4264, 0.4544], ["O", 0.2892, 0.3115, 0.5853], ["O", 0.4792, 0.6379, 0.3018], ["O", 0.1598, 0.019, 0.7932], ["O", 0.5646, 0.7632, 0.3991], ["O", 0.0725, 0.0334, 0.5698], ["O", 0.363, 0.5699, 0.5097], ["O", 0.8621, 0.2653, 0.4724], ["O", 0.6582, 0.2177, 0.2864], ["Ti", 0.7708, 0.0882, 0.4934], ["O", 0.9257, 0.7566, 0.7427], ["Ti", 0.0835, 0.0264, 0.4196], ["O", 0.4679, 0.0713, 0.686], ["O", 0.6725, 0.6248, 0.6865], ["O", 0.7552, 0.7257, 0.3611], ["H", 0.4154, 0.0159, 0.2645], ["H", 0.1728, 0.0995, 0.2705], ["H", 0.9955, 0.6579, 0.2721], ["H", 0.2924, 0.8881, 0.291], ["H", 0.9729, 0.5662, 0.7939], ["H", 0.4436, 0.1081, 0.7958], ["H", 0.0257, 0.4147, 0.8859], ["H", 0.267, 0.4814, 0.8501]]}, "definitions": "The barrier for holes is the channel's valence edge less the insulator's, and that for electrons is the insulator's conduction edge less the channel's. By our own rule, the glass's valence edge passes over one filled level for every 20 anions, which in oxides usually puts it 0.2 to 0.7 eV under the highest, and with nitrogen can put it further. Its conduction edge passes over up to as many empty levels that are spread over fewer than ten atoms.", "run_times": ["r²SCAN and HSE06 on the channel in our DFT code, 2 runs (3 to 12 atoms): 10 to 58 s each on 16 vCPUs (AMD EPYC).", "melt, quench and vibrations of the glass with PET-MAD, 6 runs (105 atoms): 1,273 to 3,228 s each on 4 vCPUs (AMD EPYC, Intel Xeon).", "r²SCAN relaxation of the glass in our DFT code, 6 runs (105 atoms): 143 to 1,404 s each on 16 vCPUs (AMD EPYC, Intel Xeon).", "levels of the glass in our DFT code, once with HSE06 and twice with dielectric-dependent PBE0, 6 runs (105 atoms): 282 to 732 s each on 16 vCPUs (AMD EPYC).", "melt and quench of the film with PET-MAD, 16 runs (135 atoms): 877 to 2,241 s each on 4 vCPUs (AMD EPYC, Intel Xeon).", "relaxation of the sheet on the film with PET-MAD and D3, 16 runs (171 atoms): 319 to 635 s each on 4 vCPUs (AMD EPYC, Intel Xeon).", "r²SCAN+rVV10 relaxation of the stack in our DFT code, 16 runs (171 atoms): 70 to 280 s each on 16 vCPUs (AMD EPYC, Intel Xeon)."]}